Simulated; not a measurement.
{"formula": "Ag3ZnGa2", "space_group": "Pmmn", "property": "optical response and colour of a metal", "method": {"name": "r²SCAN", "program": "dft", "known_error": "In our tests on 21 metals, its reflectance near 633 nm missed the measured one by 4 percentage points in the median, but by 19 to 28 in copper, TiN and AuAl₂, and in an earlier test by 38 in VN."}, "notes": ["The spectrum is that of independent particles, without local fields or spin–orbit coupling. The free electrons' damping isn't calculated, but taken as 0.1 eV. The transitions between bands are smeared by 0.1 eV, and their lifetimes, which would smooth peaks and dips, are left out.", "A reflectance is a flat surface's at normal incidence, and the colour is that of its mirror reflection in daylight. They and ε are means over polarisations. The film is free-standing and has that mean ε, and the sunlight is AM1.5G. The sphere is far smaller than the wavelength, and a value for a range is a mean over photon energy.", "r²SCAN puts the filled d bands of Ag too high, so any transitions from them begin too low, in a true metal by some tenths of an eV.", "The lowest plasmon is taken as the first energy at which ε₁ rises through zero with an ε₂ under 2, or under 5 if that zero is sharp. The strongest peak of energy loss can lie far higher. Over 8 eV ε₁ often grazes zero, so the plasmon can be many eV wide, and another zero could have counted. Its energy hasn't been tested against measurement."], "structure": {"origin_choice": 2, "cell": {"a": 4.773, "b": 8.717, "c": 4.763}, "sites": [["Ag", "2a", 0.25, 0.25, 0.1027], ["Ag", "4e", 0.25, 0.5855, 0.0958], ["Zn", "2b", 0.25, 0.75, 0.5943], ["Ga", "4e", 0.25, 0.0825, 0.5933]], "relaxed_in": "r²SCAN", "starting_structure": "a calculated one from the Alexandria database"}, "values": {"unscreened_plasma_energy_of_free_electrons_eV": 7.0, "least_unscreened_plasma_energy_over_polarisations_eV": 6.66, "polarisation_of_plasmon_and_onset": "along a", "lowest_plasmon_eV": 10.45, "interband_onset_eV": null, "reflectance_percent": {"450 nm": 73, "550 nm": 75, "633 nm": 78, "650 nm": 77}, "permittivity_at_633_nm": {"ε1": -27, "ε2": 24}, "interband_ε2": {"0.5 eV": 121, "0.75 eV": 64, "1 eV": 39, "1.25 eV": 35, "1.5 eV": 33, "2 eV": 21, "3 eV": 10, "5 eV": 3.5}, "plasmonic_quality_−ε1/ε2_at_633_nm": 1.1, "colour_CIELAB": {"L*": 90, "a*": 1, "b*": 2, "C*": 2}, "sunlight_absorbed_by_an_opaque_piece_percent": 21, "daylight_through_a_10_nm_film_percent": 19, "width_of_hyperbolic_range_eV": 0.0, "absorption_of_a_small_sphere_in_water_um2_per_um3": {"400 to 700 nm": 9.9, "700 to 1350 nm": 2.7}, "mean_interband_ε2_from_800_to_2500_nm": 52}, "ground_state": {"method": "r²SCAN", "program": "dft", "energy_above_hull_meV_per_atom": 39, "magnetic_order": "none"}, "notes_on_the_results": {"notes": ["The free electrons' plasma energy is 7.00 eV (7.5 along a, 6.8 along b and 6.7 along c). The plasmon is given for light polarised along a, where the crystal conducts best. With the transitions between bands, the lowest plasmon lies at 10.45 eV, where that polarisation's ε₁ rises through zero and ε₂, with the free electrons' part, is 1.3.", "For light polarised along a, the ε₂ of the transitions between bands is already over 1 at 0.3 eV, the lowest energy that is looked at, so no onset is given. A clear window, in which it stays under 1 just above the plasmon, is looked for only where the plasmon lies under 5 eV.", "At 633 nm, by axis, ε is −32 + 21i along a, −35 + 32i along b and −13 + 18i along c. Depending on the polarisation, it reflects 83% along a, 81% along b and 69% along c, a contrast of 15 points by the unrounded values.", "The absorption of a small sphere of it in water has no strong, clear peak between 0.5 and 5 eV, but rises to 166 μm² per μm³ by 5 eV. The sphere's plasmon needs ε₁ near −3.5 and a small ε₂."]}, "run_times": {"this_property": ["r²SCAN single point with independent-particle optics (12 atoms, 294 k-points, 147-point k-mesh for the optics, 158 bands, k·p interpolation between the k-points): 2.7 min on 4 vCPUs (AMD EPYC)."]}}